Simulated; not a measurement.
{"formula": "Ti2ICl3", "space_group": "Pmn2_1", "property": "refractive index and optical absorption", "method": {"name": "r²SCAN+U+rVV10 by independent particles, moved to HSE06's gap, without excitons, local fields, phonons or spin–orbit coupling", "program": "dft", "known_error": "We have no test on magnets, and in our tests on 54 other crystals with direct gaps over 1.2 eV, it missed the refractive index measured below the gap by 3% on average."}, "notes": ["In a magnet one shift for all transitions is crude, and those within an ion's own shell, which colour many such crystals, are missing. Local fields would lower the index and the absorption most for light polarised perpendicular to its layers. In our tests on four layered semiconductors, that index less the one within the layers was 0.2 to 0.6 too high, so a large birefringence may be half the real one, and a small one many times too small or of the wrong sign. If p, d or f levels of I form a band edge, spin–orbit coupling mixes them, which can brighten a weak or forbidden transition, though not one that parity forbids, and can shrink the spread between polarisations.", "The onsets share the error of HSE06's gap. In our tests on 44 magnetic insulators of 3d metals, HSE06 missed the measured gap, mostly an edge of absorption, by 0.7 eV on average, and was usually too wide.", "Coordinates of k are in the reciprocal axes of the conventional cell.", "The remaining notes are on the crystal's structure and ground state.", "In our tests on five chlorides and bromides, the gap in r²SCAN with a U was up to 1.5 eV too narrow.", "r²SCAN+U+rVV10 can choose the wrong magnetic order, or give one to a crystal that really has none."], "caution": "The crystal's structure or ground state is in some doubt; see the notes after the results.", "structure": {"cell": {"a": 3.868, "b": 6.571, "c": 12.622}, "sites": [["Ti", "2a", 0, -0.0857, -0.0032], ["Ti", "2a", 0, 0.5774, 0.5], ["I", "2a", 0, 0.9199, 0.6434], ["Cl", "2a", 0, 0.2458, 0.3915], ["Cl", "2a", 0, 0.2559, 0.8946], ["Cl", "2a", 0, 0.584, 0.1052]], "relaxed_in": "r²SCAN+U+rVV10 (U = 1.4 eV on Ti)", "starting_structure": "a calculated one from the Open Quantum Materials Database"}, "values": {"refractive_index_at_long_wavelengths": 1.94, "electronic_permittivity": 3.78, "refractive_index_at_589_nm": 2.02, "refractive_index_at_589_nm_by_polarisation": {"along a": 2.1, "along b": 2.03, "along c": 1.93}, "birefringence_at_long_wavelengths": 0.111, "birefringence_at_589_nm": 0.17, "abbe_number": 12, "onset_of_direct_absorption_at_1_per_μm_eV": 2.78, "onset_above_band_gap_eV": 0.17, "onset_of_direct_absorption_at_10_per_μm_eV": 3.84, "direct_absorption_at_589_nm_per_μm": 0, "efficiency_of_an_ideal_solar_cell_0.5_μm_thick_by_direct_absorption_percent": 6.0}, "ground_state": {"method": "r²SCAN+U+rVV10", "program": "dft", "energy_above_hull_meV_per_atom": 27, "magnetic_order": "antiferromagnetic"}, "notes_on_the_results": {"notes": ["Every transition is moved up by 0.57 eV, which makes the least direct gap 2.77 eV, as in HSE06. The band gap in HSE06 is 2.61 eV, and without phonons nothing is absorbed between the two.", "The transition across r²SCAN+U+rVV10's least direct gap, at a point near k = (0.38, 0.5, 0.04), is weak: its Kane energy 2|p|²/m is 0.02 eV, as a mean over polarisations (0.05 along a, 0.01 along b and 0.01 along c). No transition at that point up to 3.0 eV higher has a mean Kane energy of 1 eV.", "Some polarisation reaches 1 per μm at 2.77 eV, and at 3.71 eV all of them do, a spread of 0.94 eV. By axis, it is first reached at 2.77 eV along a, 2.84 eV along b and 3.71 eV along c. In between, the strongest absorption falls back to 0.01 per μm, at 3.40 eV.", "Up to 10 eV, the mean ε₂, smoothed by 0.1 eV, has 6 peaks, of which the lowest in energy and the most prominent are 0.88 at 2.9 eV, 5.0 at 6.6 eV, 4.4 at 7.3 eV and 5.5 at 9.0 eV.", "The mean indices, the absorption, its onsets and the efficiency are from n and k averaged over the three principal polarisations, whose permittivities are the eigenvalues of the complex tensor. The electronic permittivity is the mean of those eigenvalues in the static limit, and so needn't be the mean index squared.", "Sunlight (AM1.5G) offers 4.9 mA/cm² above the band gap of 2.61 eV, of which a film 500 nm thick on a mirror, with no reflection at its front, absorbs 2.8 by direct transitions. With only the radiative loss of a perfect absorber with that gap, a film's efficiency would be 6.0%.", "The remaining notes are on the crystal's structure and ground state.", "The crystal's relaxation moved far from the starting structure."]}, "run_times": {"this_property": ["HSE06 single point with band energies (12 atoms, 30 k-points, bands at 8 k-points, spin-polarised): 2.8 min on 16 vCPUs (Intel Xeon).", "r²SCAN+U+rVV10 single point with independent-particle optics (12 atoms, 112 k-points, 56-point k-mesh for the optics, 140 bands, k·p interpolation between the k-points, spin-polarised): 86 s on 16 vCPUs (Intel Xeon).", "r²SCAN+U+rVV10 single point with independent-particle optics (12 atoms, 112 k-points, 1 k-point for the optics, 42 empty bands, spin-polarised): 1.9 min on 16 vCPUs (Intel Xeon).", "Together these used 97 vCPU-minutes."]}}